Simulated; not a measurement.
{"formula": "HfRhCu2", "space_group": "I4/mmm", "property": "electric field gradients and quadrupole couplings", "method": {"name": "r²SCAN", "program": "dft", "known_error": "In our tests on 74 crystals, 83 quadrupole couplings of various elements lay typically 10% from the measured ones, and within 25% four times in five, though small ones can be far off."}, "notes": ["The gradients are for atoms at rest. Vzz is the tensor's principal value of largest size. A coupling is the size of eQVzz/h, for the isotope's tabulated quadrupole moment Q (Stone, IAEA, INDC(NDS)-0833, 2021).", "Spin–orbit coupling is left out, which can move the gradients at and beside Hf. In our tests it moved some heavy elements' by next to nothing, and Bi's in Bi₂Se₃ by over half."], "caution": "Some of these results are doubtful; see the notes after them.", "values": {"sites": {"Hf": {"Vzz_1e21_V_per_m2": 5.42, "asymmetry": 0.0, "isotope": "177Hf", "quadrupole_coupling_size_MHz": 442, "highest_NQR_line_MHz": 94.7}, "Rh": {"Vzz_1e21_V_per_m2": -16.1, "asymmetry": 0.0}, "Cu": {"Vzz_1e21_V_per_m2": -1.89, "asymmetry": 0.0, "Vzz_axis": "along c", "isotope": "63Cu", "quadrupole_coupling_size_MHz": 10.0, "highest_NQR_line_MHz": 5.02}}}, "structure": {"cell": {"a": 3.721, "c": 8.217}, "sites": [["Hf", "2a", 0, 0, 0], ["Rh", "2b", 0, 0, 0.5], ["Cu", "4d", 0, 0.5, 0.25]], "relaxed_in": "r²SCAN", "starting_structure": "a calculated one from the Alexandria database"}, "ground_state": {"method": "r²SCAN", "program": "dft", "energy_above_hull_meV_per_atom": 0, "magnetic_order": "none"}, "notes_on_the_results": {"notes": ["By Löwdin's projections, Cu's d orbitals hold 9.69 electrons, and dxy + dx²−y² − (dxz + dyz)/2 − dz² is +0.01, with z along the axis of Vzz. These counts move charge from anions to cations, so they compare only between sites with like neighbours, and to about 0.03 electron. A positive imbalance makes Vzz more positive, but uneven p orbitals, which aren't counted, often outweigh it.", "At Hf and Rh, a coarser mesh of k-points may change the gradient by up to a quarter, or by 0.04 × 10²¹ V/m² where it is small."]}, "run_times": {"this_property": ["r²SCAN single point with electric field gradients (4 atoms, 18,000 k-points): 23 s on 16 vCPUs (AMD EPYC).", "r²SCAN single point with electric field gradients (4 atoms, 6,912 k-points): 35 s on 4 vCPUs (AMD EPYC).", "r²SCAN single point (4 atoms, 3,888 k-points): 28 s on 4 vCPUs (AMD EPYC).", "Together these used 10 vCPU-minutes."]}}